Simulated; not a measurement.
{"material": "amorphous SiO₂/largely crystalline HfO₂ with an oxide layer of 75% Al and 25% Ca", "family": "dipole layers between amorphous silica and largely crystalline hafnia", "design": {"dopant": "Ca", "codopant": "Al", "share": 75}, "added_cations_1e14_per_cm2": {"Al": 5.44, "Ca": 1.81}, "method": "Learned potentials made this structure. NEP89 quenched the two films, and PET-MAD relaxed them, and then, with every mass set to 25 u, melted the middle of the stack at 5000 K, held it at 3200 K for 4.5 ps, cooled it to 1400 K in 9 ps and then to 100 K, and relaxed it. r²SCAN at 500 eV (PAW, Γ point, dipole correction) then relaxed it for up to 12 steps, towards 0.12 eV/Å. Atoms tagged 0 stayed where the potentials put them, and those tagged 2 moved as one body. The undoped stacks' and crystalline oxides' values were calculated beforehand in the DFT code, with the same PAW files. A threshold shift is the vacuum step of a blank, which is the same stack with a layer of HfO₂, less this stack's.", "check_against_measurements": "This method missed its check: for six elements, differences between mean shifts were 0.32 V off, where 0.25 was allowed and predicting no change gives 0.44. That supports a large change's direction, and not its size. The other quantities are unchecked. Measured with Al alone, in other stacks: +40 mV for each 10¹⁴/cm² (Suarez-Segovia et al., IEEE Electron Device Letters), and +0.12 V for 0.56 nm of its oxide (Zheng et al., IEEE Transactions on Electron Devices, 2022). No measured shift was compared for Ca.", "limits": "There is no silicon channel, gate metal or fixed charge, and the layer was put at the interface by hand. The potentials have no explicit long-range electrostatics. PET-MAD's energies favour large dipoles more than r²SCAN's do, so it probably exaggerates differences between layers. The slab's free faces can set its gap. The melt's height is fixed by an assumed volume for each oxide, which the added thickness mostly repeats.", "note": "This is one small glass. Its step scatters from glass to glass by 0.6 to 1.2 V, depending on the layer, so only the mean of many is a prediction. A state's shares are as the DFT code divides it among the atoms, and another division would give other shares.", "zero_of_the_shifts": "The blank only adds HfO₂ to HfO₂, which should shift nothing, yet its vacuum step lies 0.26 ± 0.05 V from that of the stack with no layer, for an unknown cause. So the zero of these shifts is unsure by about that much, and those from the blank were mostly more negative than the measured ones. This layer's mean shift is negative from the blank and positive from the stack with no layer, so the calculation doesn't show which way it moves a threshold.", "threshold_shift_of_all_cells_V": {"mean": -0.211, "standard_error": 0.076, "cells": 126, "mean_from_the_stack_with_no_layer": 0.06}, "r2SCAN": {"vacuum_step_hafnia_less_silica_eV": -2.478, "slab_gap_eV": 3.866, "highest_filled_state_shares": {"O": 0.95, "Si": 0.03, "Hf": 0.0, "Al": 0.01, "Ca": 0.0}, "lowest_empty_state_shares": {"O": 0.39, "Si": 0.0, "Hf": 0.61, "Al": 0.0, "Ca": 0.0}, "threshold_shift_V": 0.934, "largest_force_left_eV_per_angstrom": 0.06, "dopants": {"Al": {"effective_coordination_number": 4.22, "oxygen_bond_angstrom": 1.797, "share_of_its_oxygens_on_Si": 0.53, "share_of_its_oxygens_on_Hf": 0.37}, "Ca": {"effective_coordination_number": 5.49, "oxygen_bond_angstrom": 2.397, "share_of_its_oxygens_on_Si": 0.42, "share_of_its_oxygens_on_Hf": 0.58}}, "Si_O_Si_bridges": 42, "oxygens_on_one_Si": 12, "O_O_bonds": 0}, "structure_from_the_learned_potentials": {"cell_angstrom": [10.5, 10.5, 29.0], "elements": "O Si Si Si O O O Si O O O O O O O Si O O Si Si O O Si O O Si O O Si O Si O Si O Si O O O Si O O O O O Si Si O O O Si O O O O Si O O Si O O O O O Si O Si O Si Si Si O O O O O Hf O Hf O O Hf Hf Hf Hf Hf O O O Hf O O O O Hf O Hf O O O O O O O O O O O O O Hf O Hf Hf O Hf Hf O O O O Hf Hf O O O Hf O O Hf O Hf Hf Hf O O O Hf O O O O Hf O O O O Al O O Al O O O Al Ca O O O O Al Ca Al Al", "tags": "1110101001101010110001001000111010000111111011110110101010000101001110101111211111112121212222212212122212221221222111112111222111222211221221211111111111111111111", "positions_angstrom": [[1.362, 8.925, 12.858], [6.528, 9.764, 10.562], [2.418, 8.696, 11.609], [6.634, 8.382, 7.67], [2.955, 5.195, 17.982], [3.826, 2.789, 8.985], [7.718, 9.582, 11.601], [9.465, 2.589, 8.437], [0.504, 2.255, 7.974], [0.315, 6.7, 14.134], [1.736, 7.908, 10.352], [0.215, 10.23, 7.931], [5.332, 9.024, 11.314], [9.564, 5.928, 6.25], [6.355, 0.88, 10.629], [0.152, 10.073, 6.296], [0.216, 3.185, 11.763], [6.062, 3.278, 11.116], [8.408, 1.641, 6.001], [4.251, 2.934, 7.445], [5.741, 6.997, 7.672], [2.988, 10.174, 11.4], [5.97, 5.375, 7.592], [7.142, 5.053, 6.529], [6.616, 5.766, 11.569], [5.689, 0.572, 6.263], [8.088, 7.968, 7.126], [10.138, 7.206, 8.561], [10.374, 1.789, 11.026], [1.705, 5.061, 12.719], [5.87, 4.754, 10.546], [8.391, 1.663, 7.635], [3.304, 3.686, 10.243], [6.766, 9.087, 9.112], [2.854, 0.858, 6.308], [1.548, 0.157, 5.636], [4.211, 0.313, 5.593], [1.093, 1.098, 10.151], [0.198, 7.351, 10.084], [0.388, 3.769, 14.86], [4.277, 4.983, 10.419], [9.344, 8.8, 13.294], [1.824, 4.332, 10.072], [4.683, 4.481, 7.146], [0.261, 8.272, 13.807], [4.881, 8.489, 12.771], [6.003, 7.528, 13.407], [9.209, 2.206, 9.975], [3.076, 2.492, 6.383], [7.18, 2.394, 14.633], [10.494, 5.927, 10.864], [6.43, 4.784, 9.028], [9.86, 8.585, 10.717], [9.149, 4.119, 8.041], [6.166, 5.927, 13.139], [2.651, 0.53, 7.919], [3.502, 7.735, 12.367], [9.586, 7.378, 7.027], [9.504, 0.503, 5.602], [8.792, 3.213, 5.602], [6.974, 1.133, 5.412], [3.28, 2.678, 11.459], [6.045, 9.573, 6.757], [6.278, 1.919, 11.89], [5.433, 1.809, 7.299], [8.686, 4.574, 6.547], [9.877, 0.557, 11.959], [9.266, 9.544, 11.858], [0.924, 4.659, 11.398], [1.196, 0.878, 8.552], [7.438, 2.274, 13.006], [10.424, 8.464, 6.13], [10.486, 7.874, 17.734], [1.409, 2.517, 19.866], [10.47, 0.216, 18.657], [7.058, 5.957, 16.265], [10.16, 1.19, 21.773], [1.343, 6.368, 18.379], [4.84, 7.588, 19.867], [5.086, 4.899, 19.305], [4.644, 1.15, 17.97], [10.286, 3.808, 19.55], [9.908, 8.951, 19.293], [6.71, 8.618, 19.296], [6.66, 4.969, 23.161], [3.07, 7.737, 17.869], [4.911, 8.921, 23.526], [1.46, 5.055, 19.93], [4.911, 7.553, 22.055], [3.173, 2.57, 17.916], [3.155, 3.719, 21.575], [6.659, 6.437, 21.767], [10.163, 3.719, 21.578], [10.159, 4.968, 23.164], [3.157, 1.19, 21.77], [9.717, 4.303, 16.393], [4.907, 3.672, 23.526], [1.412, 8.918, 23.527], [6.389, 7.397, 17.629], [10.158, 6.438, 21.771], [5.151, 9.983, 19.054], [1.412, 3.671, 23.538], [1.409, 0.861, 23.588], [8.409, 0.864, 23.587], [4.374, 0.604, 16.088], [8.406, 6.116, 23.585], [6.666, 3.717, 21.578], [4.91, 0.862, 23.58], [5.704, 3.009, 14.972], [4.91, 2.303, 22.054], [6.667, 8.966, 21.572], [1.355, 1.451, 17.996], [1.409, 7.553, 22.053], [1.408, 6.114, 23.585], [8.41, 7.555, 22.053], [3.214, 3.855, 19.479], [8.452, 2.882, 19.903], [7.434, 4.587, 17.632], [5.022, 5.536, 16.199], [2.76, 0.06, 18.441], [10.16, 10.215, 23.158], [3.287, 8.963, 19.453], [9.004, 6.274, 16.055], [6.476, 1.98, 17.946], [3.161, 6.439, 21.771], [6.662, 10.218, 23.157], [10.162, 8.967, 21.571], [1.399, 7.966, 19.882], [6.628, 3.493, 19.238], [8.397, 7.68, 19.974], [1.409, 2.306, 22.062], [8.412, 2.307, 22.06], [3.159, 10.214, 23.157], [8.415, 3.673, 23.537], [10.05, 5.289, 18.287], [1.364, 1.388, 16.047], [3.158, 4.967, 23.162], [6.663, 1.189, 21.768], [4.85, 2.44, 19.912], [4.911, 6.115, 23.588], [8.413, 8.921, 23.528], [4.576, 6.367, 18.014], [3.159, 8.966, 21.57], [0.49, 8.823, 15.331], [4.782, 5.164, 13.374], [2.385, 1.355, 13.696], [1.769, 2.571, 14.787], [4.562, 9.562, 13.959], [2.835, 4.013, 14.969], [5.306, 0.549, 14.595], [10.222, 2.809, 17.716], [6.993, 0.817, 15.102], [7.174, 5.459, 14.32], [3.318, 1.174, 12.235], [8.429, 1.079, 17.196], [8.094, 9.75, 18.505], [5.076, 1.299, 12.873], [8.373, 2.988, 15.557], [1.088, 5.87, 16.285], [4.554, 4.346, 14.872], [2.452, 10.075, 15.109], [10.468, 7.259, 16.042], [1.43, 5.217, 14.441]]}, "structure_after_r2SCAN": {"cell_angstrom": [10.5, 10.5, 29.0], "elements": "O Si Si Si O O O Si O O O O O O O Si O O Si Si O O Si O O Si O O Si O Si O Si O Si O O O Si O O O O O Si Si O O O Si O O O O Si O O Si O O O O O Si O Si O Si Si Si O O O O O Hf O Hf O O Hf Hf Hf Hf Hf O O O Hf O O O O Hf O Hf O O O O O O O O O O O O O Hf O Hf Hf O Hf Hf O O O O Hf Hf O O O Hf O O Hf O Hf Hf Hf O O O Hf O O O O Hf O O O O Al O O Al O O O Al Ca O O O O Al Ca Al Al", "tags": "1110101001101010110001001000111010000111111011110110101010000101001110101111211111112121212222212212122212221221222111112111222111222211221221211111111111111111111", "positions_angstrom": [[1.432, 8.463, 12.938], [6.554, 9.64, 10.594], [2.444, 8.384, 11.613], [6.634, 8.382, 7.67], [2.78, 4.569, 17.941], [3.826, 2.789, 8.985], [7.801, 9.577, 11.581], [9.465, 2.589, 8.437], [0.504, 2.255, 7.974], [0.049, 6.334, 14.118], [1.761, 7.649, 10.335], [0.215, 10.23, 7.931], [5.472, 8.773, 11.377], [9.564, 5.928, 6.25], [6.246, 0.723, 10.593], [0.152, 10.073, 6.296], [0.188, 3.111, 11.785], [6.075, 3.116, 11.062], [8.408, 1.641, 6.001], [4.251, 2.934, 7.445], [5.741, 6.997, 7.672], [2.94, 9.884, 11.386], [5.97, 5.375, 7.592], [7.142, 5.053, 6.529], [6.612, 5.56, 11.632], [5.689, 0.572, 6.263], [8.088, 7.968, 7.126], [10.138, 7.206, 8.561], [10.378, 1.721, 11.025], [1.683, 4.964, 12.724], [5.874, 4.616, 10.54], [8.391, 1.663, 7.635], [3.291, 3.574, 10.292], [6.766, 9.087, 9.112], [2.854, 0.858, 6.308], [1.548, 0.157, 5.636], [4.211, 0.313, 5.593], [1.113, 1.058, 10.157], [0.191, 7.237, 10.081], [0.31, 3.289, 14.755], [4.279, 4.85, 10.505], [9.405, 8.719, 13.324], [1.821, 4.239, 10.11], [4.683, 4.481, 7.146], [0.205, 7.92, 13.82], [4.924, 8.202, 12.777], [5.936, 7.192, 13.521], [9.223, 2.15, 9.971], [3.076, 2.492, 6.383], [7.091, 2.018, 14.588], [10.435, 5.814, 10.858], [6.43, 4.784, 9.028], [9.952, 8.503, 10.774], [9.149, 4.119, 8.041], [6.1, 5.602, 13.185], [2.651, 0.53, 7.919], [3.591, 7.437, 12.268], [9.586, 7.378, 7.027], [9.504, 0.503, 5.602], [8.792, 3.213, 5.602], [6.974, 1.133, 5.412], [3.242, 2.474, 11.436], [6.045, 9.573, 6.757], [6.193, 1.748, 11.85], [5.433, 1.809, 7.299], [8.686, 4.574, 6.547], [9.954, 0.483, 11.991], [9.336, 9.474, 11.888], [0.889, 4.572, 11.4], [1.196, 0.878, 8.552], [7.367, 2.029, 12.975], [10.424, 8.464, 6.13], [10.324, 7.271, 17.701], [1.209, 1.841, 19.813], [10.291, -0.418, 18.536], [6.954, 5.384, 16.326], [9.98, 0.51, 21.723], [1.194, 5.762, 18.356], [4.679, 6.943, 19.837], [4.872, 4.246, 19.32], [4.482, 0.543, 17.989], [10.114, 3.151, 19.492], [9.732, 8.337, 19.24], [6.544, 8.0, 19.264], [6.48, 4.289, 23.112], [2.935, 7.096, 17.85], [4.732, 8.241, 23.476], [1.291, 4.405, 19.899], [4.732, 6.873, 22.006], [2.996, 1.947, 17.893], [2.976, 3.038, 21.526], [6.48, 5.757, 21.717], [9.984, 3.038, 21.529], [9.98, 4.287, 23.115], [2.978, 0.509, 21.721], [9.691, 3.781, 16.33], [4.727, 2.992, 23.476], [1.233, 8.238, 23.478], [6.218, 6.818, 17.606], [9.979, 5.757, 21.722], [4.974, 9.35, 19.047], [1.232, 2.991, 23.488], [1.229, 0.18, 23.538], [8.23, 0.184, 23.537], [4.293, 0.157, 16.074], [8.226, 5.436, 23.535], [6.487, 3.036, 21.529], [4.731, 0.182, 23.53], [5.546, 2.494, 14.919], [4.731, 1.623, 22.005], [6.488, 8.286, 21.523], [1.197, 0.818, 17.909], [1.229, 6.872, 22.003], [1.229, 5.434, 23.536], [8.231, 6.874, 22.004], [3.029, 3.219, 19.44], [8.293, 2.194, 19.858], [7.222, 4.049, 17.775], [4.918, 4.945, 16.198], [2.593, -0.585, 18.365], [9.98, 9.534, 23.109], [3.131, 8.33, 19.4], [8.895, 5.703, 16.1], [6.315, 1.374, 17.924], [2.982, 5.758, 21.721], [6.482, 9.538, 23.108], [9.982, 8.287, 21.522], [1.229, 7.316, 19.847], [6.462, 2.865, 19.232], [8.228, 7.047, 19.926], [1.229, 1.625, 22.012], [8.232, 1.627, 22.01], [2.979, 9.534, 23.108], [8.235, 2.992, 23.487], [9.944, 4.664, 18.242], [1.273, 0.896, 15.96], [2.979, 4.287, 23.113], [6.484, 0.509, 21.718], [4.66, 1.776, 19.88], [4.732, 5.434, 23.538], [8.234, 8.241, 23.479], [4.425, 5.712, 18.007], [2.979, 8.286, 21.521], [0.483, 8.354, 15.38], [4.728, 4.797, 13.361], [2.384, 0.978, 13.643], [1.705, 2.118, 14.749], [4.536, 9.293, 13.914], [2.732, 3.58, 14.898], [5.197, 0.319, 14.558], [10.087, 2.209, 17.632], [6.935, 0.435, 15.016], [7.066, 5.038, 14.354], [3.274, 0.922, 12.146], [8.265, 0.508, 17.172], [7.917, 9.148, 18.483], [5.006, 1.059, 12.802], [8.207, 2.663, 15.561], [0.97, 5.369, 16.201], [4.449, 3.891, 14.795], [2.434, 9.628, 14.997], [10.334, 6.76, 15.976], [1.321, 4.792, 14.411]]}, "run_times": ["melt and quench of 2 cells with the learned potential PET-MAD, 64 runs (163 atoms): 1,989 to 5,285 s each on 4 vCPUs (AMD EPYC, Intel Xeon).", "r²SCAN relaxation, 127 runs (163 atoms): 100 to 832 s each on 16 vCPUs (AMD EPYC, Intel Xeon).", "HSE06 single point, 4 runs (163 atoms): 403 to 799 s each on 16 vCPUs (AMD EPYC, Intel Xeon)."]}